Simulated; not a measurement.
{"formula": "C16H10F2N2", "space_group": "P2_1/c", "property": "orbital make-up of the electronic states", "method": {"name": "r²SCAN+rVV10, with Löwdin's projections of the states", "program": "our DFT code", "known_error": "In our tests on 61 crystals, our DFT code and VASP agreed within 0.05 eV on a centre and 1 point on a share nine times in ten, but another choice of orbitals often changes a share by 10 to 60% of itself, and typically moves a centre by 0.1 eV, or by 0.3 for an early metal's d and 0.7 for a metal's p."}, "notes": ["Our DFT code projects the states on free atoms' orbitals, made orthogonal by Löwdin's method, and our own script averages over energy, so counts and shares are approximate.", "A shell's centre is the mean energy of the middle 80% of its filled states, over all its element's atoms, and its marks are the means around their 10% and 90% points. Its count includes its share of the bonds, so a formally empty shell has one too.", "Energies are from the valence-band top, and states are counted down to −12 eV. A shell may have gaps between its marks, so its centre is a mean and needn't be a level. Weight in a distant band can pull a mark far out, and the centre too.", "The shares of the highest filled and the lowest empty state are means over any states that are degenerate with them. Those within 0.3 eV can differ, since a flatter band nearby can outweigh that state.", "The rest of the states lies in shells that aren't named, such as most elements' outer s, or in no orbital, as between the atoms.", "The remaining notes are on the crystal's structure and ground state.", "In a crystal of molecules, the gap in r²SCAN+rVV10 was typically 35 to 45% narrower than by G₀W₀ in our tests."], "caution": "Some of these results are doubtful; see the notes after them.", "structure": {"cell": {"a": 3.672, "b": 11.529, "c": 13.289, "beta": 92.41}, "sites": [["C", "4e", 0.0248, 0.1125, 0.0209], ["C", "4e", 0.0933, 0.5338, 0.4069], ["C", "4e", 0.1279, 0.0146, 0.726], ["C", "4e", 0.1811, 0.5663, 0.3038], ["C", "4e", 0.2026, 0.5124, 0.1275], ["C", "4e", 0.3168, 0.6744, 0.2768], ["C", "4e", 0.337, 0.6214, 0.1041], ["C", "4e", 0.3975, 0.7036, 0.1795], ["H", "4e", 0.0206, 0.0989, 0.7449], ["H", "4e", 0.0514, 0.2041, 0.0378], ["H", "4e", 0.1543, 0.0518, 0.5689], ["H", "4e", 0.3977, 0.6431, 0.0272], ["H", "4e", 0.511, 0.7119, 0.6633], ["N", "4e", 0.1168, 0.0793, 0.93], ["F", "4e", 0.385, 0.7447, 0.8496]], "relaxed_in": "r²SCAN+rVV10", "starting_structure": "a measured one from the Crystallography Open Database"}, "values": {"filled_shells": {"C 2p": {"electrons_per_atom": 2.8, "centre_eV": -5.03, "lower_mark_eV": -9.9, "upper_mark_eV": -0.9}, "H 1s": {"electrons_per_atom": 0.7, "centre_eV": -5.9, "lower_mark_eV": -10.0, "upper_mark_eV": -3.2}, "N 2p": {"electrons_per_atom": 3.6, "centre_eV": -3.94, "lower_mark_eV": -9.8, "upper_mark_eV": -0.6}, "F 2p": {"electrons_per_atom": 5.3, "centre_eV": -6.12, "lower_mark_eV": -9.4, "upper_mark_eV": -3.3}}, "shares_within_0.3_eV_of_the_valence_band_top_percent": {"C 2p": 90, "F 2p": 4, "N 2p": 4, "the rest": 1}, "shares_within_0.3_eV_of_the_conduction_band_bottom_percent": {"C 2p": 61, "N 2p": 34, "the rest": 4}, "shares_of_the_highest_filled_state_percent": {"C 2p": 91, "F 2p": 5, "N 2p": 3, "the rest": 1}, "shares_of_the_lowest_empty_state_percent": {"C 2p": 60, "N 2p": 34, "H 1s": 1, "the rest": 5}}, "ground_state": {"method": "r²SCAN+rVV10", "program": "our DFT code", "energy_above_hull_meV_per_atom": 303, "magnetic_order": "none"}, "notes_on_the_results": {"notes": ["What a shell has below the lowest energy that is counted, as in the 2s bands of N, O and F, is left out, so its count can be short. That limit may run through a band here, so the marks and centres of H 1s may depend on it.", "The remaining notes are on the crystal's structure and ground state.", "Its volume ends 7% smaller than in the measured structure from which it began. The calculation leaves out thermal and zero-point expansion."]}, "run_times": {"this_property": ["Our DFT code, r²SCAN+rVV10 single point with density of states (60 atoms, 63 k-points, 375-point k-mesh for the density of states): 89 s on 16 vCPUs (AMD EPYC)."]}}